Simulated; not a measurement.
{"formula": "K2ZnGe2O6", "space_group": "C222_1", "property": "lattice thermal conductivity", "of": {"temperature_K": 600}, "method": {"name": "the phonons' Boltzmann equation with three-phonon, four-phonon and isotope scattering, and wave-like tunnelling between branches, on forces from r²SCAN", "program": "The DFT code, phono3py 4.13 and FourPhonon 1.3, with our own scripts for the force constants", "known_error": "In our tests near 300 K, some in PBEsol, crystals that were too anharmonic for this method or had imaginary modes came out at 0.3 to 4 times the measured value."}, "notes": ["The crystal is taken as perfectly ordered, and any mixing of its elements on one kind of site, as in a solid solution, would usually lower the conductivity, and greatly if their masses differ widely.", "An element's sites are numbered in the order in which the structure lists them.", "Wavevectors q are in the reciprocal axes of the conventional cell.", "The remaining notes are on the crystal's structure and ground state.", "The gap in r²SCAN is typically 20 to 30% too narrow, by our tests."], "caution": "Some of these results are doubtful; see the notes after them.", "values": {"conductivity_W_per_m_K": null}, "structure": {"cell": {"a": 6.376, "b": 9.806, "c": 10.825}, "sites": [["K", "8c", 0.111, 0.1739, 0.0764], ["Zn", "4b", 0, 0.7989, 0.25], ["Ge", "8c", 0.1596, 0.4907, 0.8606], ["O", "4a", 0.5057, 0, 0], ["O", "4b", 0, 0.426, 0.25], ["O", "8c", 0.1199, 0.0918, 0.6178], ["O", "8c", 0.2121, 0.3232, 0.8224]], "relaxed_in": "r²SCAN", "starting_structure": "a calculated one from the Materials Project"}, "ground_state": {"method": "r²SCAN", "program": "dft", "energy_above_hull_meV_per_atom": 0, "magnetic_order": "none"}, "notes_on_the_results": {"notes": ["The conductivity isn't settled, since at 600 K the calculated widths of its phonons are on average 12.3% of their frequencies, and we trust this perturbation theory only up to 8%. Without four-phonon scattering, whose calculated rates are unsure once they are so high, the mean width would be 6.6%. The fitted force constants give no imaginary phonon.", "The solution itself came to 0.74 W/(m K), as a mean over directions. That and the figures below may be far off, and count as no values. In our tests, crystals that were too anharmonic mostly came out at 0.4 to 0.9 times their measured conductivities, but CuI at 4 times. The force constants were fitted to the forces in 70 randomly displaced supercells, with Born charges found by perturbation theory with r²SCAN.", "By direction, the solution came to 0.65 W/(m K) along a, 0.68 along b and 0.90 along c.", "The heat capacity is 2.49 MJ/(m³ K). In displacements as large as classical thermal motion's, the cubic forces are 24% of the harmonic ones. The strongest bonds set that figure, which says little of a loosely held atom. Over all the modes, most of which carry little heat, the phonons' widths are on average 12.3% of their frequencies, and would be 6.6% without four-phonon scattering. Four-phonon collisions make 42% of the scattering of those that carry the heat.", "Half of the heat is carried by phonons below 53 cm⁻¹, and nine tenths below 432, in a spectrum that reaches 867 and whose widest gap runs from 591 to 697. Half is carried by free paths of over 0.82 nm, in modes that hold 1.9% of the heat capacity. Half is carried by phonons that are faster than 1.8 km/s, and half by those that live longer than 0.54 ps. These medians follow whichever modes still carry the heat, so more scattering can raise them.", "By frequency, in steps of 100 cm⁻¹ from zero, the shares of the heat are 65, 13, 8, 3, 3, 2, 0 and 4%, with 2% above 800. By branch, counted from the lowest at each wavevector, the first 6 carry 18, 20, 10, 7, 2 and 2%, and the other 60 together 41%.", "These are the 8 modes with the largest shares of the heat on this mesh of 350 wavevectors, each with its number of equivalent wavevectors, its frequency, speed and lifetime, and their joint share: branch 2 at q = (0, 0, 1/5), ×2, 18 cm⁻¹, 2.8 km/s, 9.8 ps, 3.9%; branch 2 at q = (1/7, 0, 0), ×2, 22 cm⁻¹, 2.8 km/s, 6.6 ps, 3.2%; branch 1 at q = (1/7, 1/5, 0), ×4, 23 cm⁻¹, 2.2 km/s, 4.8 ps, 2.4%; branch 1 at q = (1/7, 1/5, 1/5), ×8, 25 cm⁻¹, 2.0 km/s, 3.0 ps, 2.1%; branch 2 at q = (1/7, 0, 1/5), ×4, 24 cm⁻¹, 2.3 km/s, 3.6 ps, 2.0%; branch 2 at q = (1/7, 1/5, 1/5), ×8, 33 cm⁻¹, 2.6 km/s, 1.6 ps, 2.0%; branch 2 at q = (0, 1/5, 1/5), ×4, 28 cm⁻¹, 2.9 km/s, 2.2 ps, 1.8%; branch 1 at q = (1/7, 0, 1/5), ×4, 22 cm⁻¹, 2.3 km/s, 3.2 ps, 1.7%. The modes nearest Γ also stand for the longer waves that the mesh misses, so their shares, and those of the lowest frequencies, depend on the mesh. The four-phonon rates are sampled at random, so the lifetime and share of a mode that is scattered mostly that way can be far off.", "It would be 28% higher without four-phonon scattering, the same with one isotope of each element, and the same by relaxation times, which treat every collision as resisting the flow. Tunnelling between modes gives 70% of it, or 0.52 W/(m K), which is left out of the shares of the heat above. Our own correction for the longest sound waves, which phono3py's mesh samples poorly, gives 4% of the conductivity. In grains of 100 nm, whose walls scatter every phonon, it is 0.73 W/(m K), or 99% as much. That includes 0.52 W/(m K) of tunnelling, which was calculated again with the walls' scattering added to the modes' widths. Of the heat in those grains, tunnelling aside, half is carried below 57 cm⁻¹ and nine tenths below 436, and the lowest three branches carry 46%. With tunnelling, the conductivity within such a grain is 0.64 W/(m K) along a, 0.67 along b and 0.89 along c. Tunnelling isn't calculated again for the mean values without four-phonon scattering and with one isotope of each element, but is held at 0.52 W/(m K).", "By the fitted force constants, the lowest optical mode at Γ is 29 cm⁻¹, with 38% of its kinetic energy on O (22% on O2), 30% on Ge, 18% on K and 14% on Zn; and the lowest mode of the waves that double the cell, at q = (0, 0, 1/2), is 30 cm⁻¹, with 34% of its kinetic energy on Ge, 28% on O (10% on O4), 22% on K and 17% on Zn. Under 40 cm⁻¹ the fit can be off by tens of cm⁻¹, and can hide a weak instability. A mode can be low because its atoms are heavy, so these shares needn't show which atom is held most loosely.", "At 600 K its phonons are strongly damped. Heat then also shifts their frequencies, which is left out, and can change the value by a third or more.", "A separate calculation of its harmonic spectrum, by frozen waves, found no imaginary mode at its own wavevectors."]}, "run_times": {"this_property": ["Drawing of randomly displaced supercells: 2 s on 4 vCPUs (AMD EPYC).", "r²SCAN single point, 60 runs: from 9 s (66 atoms, 4 k-points) to 34 s (110 atoms, 6 k-points) on 16 vCPUs (AMD EPYC), summing to 17 min.", "r²SCAN single point, 14 runs: from 16 s (88 atoms, 1 k-point) to 31 s (88 atoms, 2 k-points) on 4 vCPUs (AMD EPYC), summing to 5.5 min.", "r²SCAN DFPT permittivity and Born charges with their ground state (22 atoms, 32 k-points, further k-points of its own for the field's response): 32 s on 16 vCPUs (AMD EPYC).", "phono3py and FourPhonon, phonon Boltzmann transport with three-phonon scattering and randomly sampled four-phonon processes, after a fit of force constants to given forces (22 atoms, 350 three-phonon q-points): 6.1 min on 16 vCPUs (AMD EPYC).", "Together these used 6.6 vCPU-hours."]}}